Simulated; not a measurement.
{"formula": "SrCu2AlS4", "space_group": "I-42m", "property": "band gap", "method": {"name": "HSE06, without phonons or spin–orbit coupling", "program": "dft", "known_error": "In our tests HSE06 left no gap in two magnets that are measured to have one of about 1 eV or more."}, "notes": ["The calculation keeps the crystal's symmetry, so it could miss a gap that needs orbitals or charges to order, or atoms to pair."], "caution": "The crystal's structure or ground state is in some doubt; see the notes after the results.", "values": {"band_gap_eV": 0.0, "sizes_of_the_largest_moments_within_atomic_spheres_μB": {"Cu": 0.22}}, "structure": {"cell": {"a": 6.36, "c": 7.799}, "sites": [["Sr", "2a", 0, 0, 0], ["Cu", "4d", 0, 0.5, 0.25], ["Al", "2b", 0, 0, 0.5], ["S", "8i", 0.2022, 0.2022, 0.3305]], "relaxed_in": "r²SCAN", "starting_structure": "a calculated one from the Alexandria database"}, "ground_state": {"method": "r²SCAN", "program": "dft", "energy_above_hull_meV_per_atom": 54, "band_gap_eV": 0.0, "magnetic_order": "antiferromagnetic", "kind_of_order_is_decided_in_this_method": false}, "notes_on_the_results": {"notes": ["The remaining notes are on the crystal's structure and ground state.", "The magnetic order is undecided, since the lowest states are too close to rank with confidence. Only some starts reach its moments, and DFT often gives such a metal moments that the real one lacks, so this one's may not be real."]}, "run_times": {"this_property": ["HSE06 single point with band energies (16 atoms, 54 k-points, bands at 6 k-points, spin-polarised): 75 s on 16 vCPUs (AMD EPYC).", "PBEsol+U single point (16 atoms, 8 k-points, spin-polarised): 5 s on 4 vCPUs (AMD EPYC).", "HSE06 single point (16 atoms, 54 k-points, spin-polarised): 58 s on 16 vCPUs (AMD EPYC).", "Together these used 36 vCPU-minutes."]}}